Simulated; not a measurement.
{"fragment": "CH2C(CH2)NC(CH3)NCCH2", "formula": "C7H9N2", "face": "δ-Ni₂Si(100)", "about": "Part of a network of reactions for the thermal atomic layer deposition of Ni2Si on itself. The slab was cut from the crystal at rev-vdW-DF2's lattice (a = 5.016, b = 3.715, c = 7.040 Å), and is 6.9 Å thick, with its lowest 44% of atoms held and Ni outermost. In rev-vdW-DF2 it had the lowest surface energy, by only 1 to 3%, of 57 endings of 9 low-index faces that aren't polar, each in its smallest cell, at chemical potentials midway between those of the film's equilibria with its two neighbouring solids. In rev-vdW-DF2's tests of this slab with Cl, CO and an adatom, a finer k-mesh than the energies' moved an energy of adsorption by up to 0.007 eV (0.5%), a wider cell (where the site was the same) by 0.009 eV (0.7%), and more held layers by 0.07 eV (5.0%), where the percentages are of those energies' mean size. The film is taken to be this form of the crystal, though it may grow in another, or be amorphous.", "method": "Plane-wave PAW DFT. rev-vdW-DF2 made the structures and vibrations, from starts that learned potentials proposed, and r²SCAN+rVV10, optB88-vdW and RPBE are single points on those structures. optB88-vdW is close kin to rev-vdW-DF2, so their agreement shows little, and RPBE has no dispersion, so it binds large fragments too weakly. A star marks what is adsorbed. Each fragment is alone in its cell on a clean face, where a film that grows is crowded and rough. Energies are electronic, with no zero-point energy unless they say so. The slab is Ni48Si24, with its lowest 32 atoms held, in a cell of 1.05 nm² by 25 Å, with a dipole correction. Its k-mesh is 2×2 shifted for structures and 3×3 for energies, which are extrapolated from a Gaussian smearing of 0.2 eV. Each energy had a search for lower electronic states. rev-vdW-DF2's also tested for a magnet, and the other methods have spin only where it found one. Free molecules and solids were relaxed in rev-vdW-DF2 too, in cells and meshes of their own, and each method has one cutoff for them and the slab. Atoms count as bonded within 1.22 times the sum of their covalent radii plus 0.1 Å, and hollows of different stacking aren't told apart. Wavenumbers are with the slab held still, so by the reduced mass the stretch of a bond to one of its atoms is too low, by up to about half where that atom is much the lighter.", "search": "The learned potential PET-MAD relaxed 112 starts, which were made by docking it at random sites. It then tried 96 changes to the lowest. Another learned potential relaxed 144 more starts. DFT relaxed 5 of the proposed structures.", "known_errors": ["Against 9 binding energies of H, O and small molecules on Ru, Rh and Ir, derived from measurements, the mean absolute error was 0.33 eV (29% of the mean size) in rev-vdW-DF2, 0.49 (43%) in r²SCAN+rVV10, 0.33 (29%) in optB88-vdW and 0.29 (25%) in RPBE. In rev-vdW-DF2, all of them were too strong. RPBE's error is mostly that of NH₃ and two alkanes, which it binds too weakly or not at all. In rev-vdW-DF2, 7 differences between them of over 0.2 eV (0.61 on average) were 25% off, and 100% had the right sign. So rev-vdW-DF2 missed our pass mark (0.2 eV and 25%, with differences under 50% off and 85% right in sign). Trends between faces are barely tested. No measured case had a halogen, a precursor or a large ligand, or was on Mo or a compound.", "A random 75 early fragments were searched again, about three times as hard and from another seed. In rev-vdW-DF2 that found a state over 0.1 eV lower (3% of a mean formation energy) in 6 of them, by at most 0.8 eV. The larger ones among them had had about 50 to 65 starts on PET-MAD, where later ones have 112."], "first_starts_that_became_something_else_on_PET-MAD": {"cyclo[C(CH2)CH2C(CH2)NC(CH3)N]*": 6, "cyclo[C(CH2)CH2CH2CNC(CH3)N]*": 1}, "formation_energy_eV": {"reaction": "7 CH4(g) + 2 NH3(g) → CH2C(CH2)NC(CH3)NCCH2* + 12.5 H2(g)", "rev-vdW-DF2": 7.45, "r²SCAN+rVV10": 8.31, "optB88-vdW": 7.43, "RPBE": 10.62, "range": "3.19 eV, 38% of their mean size (0.88 eV without RPBE)", "signs": "agree"}, "in_rev-vdW-DF2": {"bonded": "C to 1 Ni (×5); N to 1 Si; N to 1 Ni", "bonds_to_the_slab_Å": {"C1–Ni(s)": [2.13], "C4–Ni(s)": [1.91], "N5–Si(s)": [1.87], "N11–Ni(s)": [1.94], "C12–Ni(s)": [2.31], "C13–Ni(s)": [2.03], "C16–Ni(s)": [2.05]}, "own_bonds_Å": {"C1–C4": 1.42, "C4–N5": 1.4, "N5–C6": 1.37, "C6–C7": 1.5, "C6–N11": 1.32, "N11–C12": 1.43, "C12–C13": 1.42, "C12–C16": 1.47}, "bader_charge_e": -1.23, "bader_charges_e": {"C1": -0.17, "C4": 0.2, "N5": -1.4, "C6": 0.99, "C7": 0.03, "N11": -1.12, "C12": 0.27, "C13": -0.13, "C16": -0.16}, "work_function_eV": {"clean": 4.95, "with_it": 4.0}, "d_band_centre_of_the_bonded_atoms_when_clean_eV": -1.39, "largest_move_of_a_slab_atom_Å": 0.54, "poses_and_their_eV_above_it_on_the_structures_mesh": [["C to 1 Ni (×5); N to 1 Si; N to 1 Ni", 0.0], ["C to 1 Ni (×4); C to 1 Ni and 1 Si; N to 1 Ni; N to 1 Si", 0.04], ["C to 1 Ni (×4); N to 1 Si; N to 1 Ni", 0.29], ["C to 1 Ni (×3); N to 1 Si; N to 1 Ni", 0.32], ["C to 1 Ni (×4); C to 2 Ni; N to 1 Ni; N to 1 Si", 0.37]], "structure_Å": "C1 0.00 0.00 1.85; H2 -0.04 -0.85 2.55; H3 0.75 0.76 2.11; C4 -1.18 0.49 1.25; N5 -2.40 -0.21 1.16; C6 -2.93 -1.27 1.84; C7 -2.41 -1.68 3.18; H8 -3.20 -2.19 3.75; H9 -1.56 -2.37 3.08; H10 -2.06 -0.80 3.74; N11 -3.99 -1.82 1.28; C12 -4.62 -3.03 1.73; C13 -5.99 -2.95 2.10; H14 -6.42 -3.81 2.62; H15 -6.40 -1.97 2.35; C16 -3.84 -4.27 1.77; H17 -2.79 -4.10 2.06; H18 -4.32 -5.03 2.40; Ni(s) 1.09 -0.49 0.09; Ni(s) -1.30 1.94 0.02; Si(s) -2.97 0.32 -0.54; Ni(s) -4.59 -1.35 -0.51; Ni(s) -6.26 -3.16 0.10; Ni(s) -3.66 -5.40 0.08"}, "run_times": ["a search for a fragment's poses with the learned potential PET-MAD (90 atoms): 910 s on 16 vCPUs (AMD EPYC).", "relaxations with a learned potential, and not DFT (90 atoms): 30 s on one shared H100.", "rev-vdW-DF2 relaxation of a slab, 6 runs (72 to 90 atoms): 23 to 370 s each on 16 vCPUs (AMD EPYC, Intel Xeon).", "rev-vdW-DF2 single point on a slab, with a search for lower electronic states, 4 runs (72 to 90 atoms): 17 to 766 s each on 16 vCPUs (AMD EPYC, Intel Xeon).", "r²SCAN+rVV10 single point on a slab, with a search for lower electronic states, 2 runs (72 to 90 atoms): 100 to 251 s each on 16 vCPUs (AMD EPYC, Intel Xeon).", "optB88-vdW single point on a slab, with a search for lower electronic states, 2 runs (72 to 90 atoms): 37 to 86 s each on 16 vCPUs (AMD EPYC, Intel Xeon).", "RPBE single point on a slab, with a search for lower electronic states, 2 runs (72 to 90 atoms): 30 to 137 s each on 16 vCPUs (AMD EPYC, Intel Xeon).", "rev-vdW-DF2 force constants of an adsorbate by finite differences in the DFT code, 3 runs (90 atoms): 554 to 1,278 s each on 16 vCPUs (AMD EPYC, Intel Xeon)."]}